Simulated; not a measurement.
{"material": "monolayer Bi₂Se₃ on Sn(101)", "family": "contacts to monolayer semiconductors", "design": {"channel": "Bi2Se3", "contact": "Sn", "face": "(101)"}, "system": "monolayer Bi₂Se₃ on Sn(101)", "channel": "Bi₂Se₃", "contact": "Sn", "contact_structure": "white tin", "contact_face": "(101)", "method": "One unstrained sheet on a slab of the contact, relaxed in r²SCAN+rVV10 by our DFT code, with 0.1 eV of Gaussian smearing, from a structure that the learned potential PET-MAD had chosen and relaxed. The Fermi level and the electrostatic potential are from r²SCAN+rVV10 single points in our DFT code. The work of separation is from r²SCAN+rVV10 single points on the whole and its two parts, in our DFT code. The free sheet's HSE06 band edges, from our DFT code, with spin–orbit shifts from HSE06 runs with and without the coupling in our DFT code, are placed by the electrostatic potential at the sheet's innermost atoms. The values are the cells' weighted mean. The check against measurements used spin–orbit shifts from r²SCAN+rVV10 in VASP, and wasn't repeated with the shifts that are used here.", "check_against_measurements": {"summary": "Against published spectra of 18 monolayers on clean conductors (such as those of Bruix et al.), hole barriers were 0.20 eV off (root mean square, and 0.64 at worst), and the change from one channel to another 0.13 eV off, while three monolayer transistors' electron barriers (Xing et al. and Liu et al.) were 0.16 to 0.63 eV under the calculated ones. The change from one contact to another is much less sure: in those spectra it was 0.23 eV off, no better than predicting no change (0.20), and in devices, mostly of thicker flakes that were calculated as one sheet, it was 0.34 eV off against 0.42, a gain that rests on one laboratory's series, with only 5 of 14 large calculated changes measured at half their size or more. One more measured contact gave no result, as its relaxation didn't settle. A later comparison, with one spectrum each of MoSSe, WSSe, PtTe₂, phosphorene, arsenene and PbI₂ (such as that of Sakano et al.), was worse: their hole barriers were 0.38 eV off (0.73 for phosphorene), and a change of channel 0.41 eV, against 0.73 for predicting none. Beyond those, only the dichalcogenides of Mo and W, PtSe₂, InSe and GaSe were compared. The other properties, the metallic compounds and most of the other contacts weren't.", "properties": {"electron barrier": {"bar": "missed, with an error of 0.23 eV in a change of contact in spectra, against 0.20 for predicting no change, though it met the bar in devices and, over all the spectra, for a change of channel", "least_change_taken_as_resolved": "0.45 eV"}, "hole barrier": {"bar": "missed, with an error of 0.23 eV in a change of contact in spectra, against 0.20 for predicting no change, though it met the bar in devices and, over all the spectra, for a change of channel", "least_change_taken_as_resolved": "0.45 eV"}}, "failed": {"a barrier's change between two contacts, against spectra": "an error in a change of 0.23 eV, against a bar of 0.40 and 0.20 for predicting no change, though it beat that against devices"}}, "limits": "This is an ideal, clean and static contact to an undoped sheet, unlike a metal that is evaporated straight onto one. The free sheet's edges are moved rigidly, which leaves out the contact's screening of the gap and the mixing of their states. Barriers read from transistors can be far lower. Only pure Fe, Co and Ni have spin, and no charge density wave is looked for, though a contact's free top layer can relax into one. The sheet can shift one thin slab's work function by up to about 0.3 eV.", "caution": "Some of these results are doubtful; see the notes after them.", "definitions": "The electron barrier is the sheet's conduction edge less the Fermi level, and the hole barrier the Fermi level less its valence edge. The spacing is between the two facing planes of atoms. The work of separation parts the two without letting either relax.", "free_sheet": {"structure": "quintuple layer", "lattice_A": [4.129, 4.129], "ionisation_energy_eV": 6.283, "electron_affinity_eV": 5.511}, "values": {"electron_barrier_eV": -0.892, "hole_barrier_eV": 1.664, "work_function_of_slab_underside_eV": 4.264, "vacuum_level_change_on_adding_sheet_eV": 0.39, "rigid_work_of_separation_J_per_m2": 0.413, "spacing_between_outer_planes_A": 2.895}, "cells": [{"contact_thickness": "8 planes", "contact_strains": [0.0092, -0.0436], "area_A2": 206.75, "weight": 0.5, "values": {"electron_barrier_eV": -0.88, "hole_barrier_eV": 1.652, "work_function_of_slab_underside_eV": 4.265, "vacuum_level_change_on_adding_sheet_eV": 0.401, "rigid_work_of_separation_J_per_m2": 0.408, "spacing_between_outer_planes_A": 2.936}, "largest_force_eV_per_A": 0.018, "structure_from_learned_potential": {"cell_A": [[-12.388, -7.152, 0.0], [4.129, -14.305, 0.0], [0.0, 0.0, 32.901]], "symbols": ["Bi", "Bi", "Se", "Se", "Se", "Bi", "Bi", "Se", "Se", "Se", "Bi", "Bi", "Se", "Se", "Se", "Bi", "Bi", "Se", "Se", "Se", "Bi", "Bi", "Se", "Se", "Se", "Bi", "Bi", "Se", "Se", "Se", "Bi", "Bi", "Se", "Se", "Se", "Bi", "Bi", "Se", "Se", "Se", "Bi", "Bi", "Se", "Se", "Se", "Bi", "Bi", "Se", "Se", "Se", "Bi", "Bi", "Se", "Se", "Se", "Bi", "Bi", "Se", "Se", "Se", "Bi", "Bi", "Se", "Se", "Se", "Bi", "Bi", "Se", "Se", "Se", "Sn", "Sn", "Sn", "Sn", "Sn", "Sn", "Sn", "Sn", "Sn", "Sn", "Sn", "Sn", "Sn", "Sn", "Sn", "Sn", "Sn", "Sn", "Sn", "Sn", "Sn", "Sn", "Sn", "Sn", "Sn", "Sn", "Sn", "Sn", "Sn", "Sn", "Sn", "Sn", "Sn", "Sn", "Sn", "Sn", "Sn", "Sn", "Sn", "Sn", "Sn", "Sn", "Sn", "Sn", "Sn", "Sn", "Sn", "Sn", "Sn", "Sn", "Sn", "Sn", "Sn", "Sn", "Sn", "Sn", "Sn", "Sn", "Sn", "Sn", "Sn", "Sn", "Sn", "Sn", "Sn", "Sn", "Sn", "Sn", "Sn", "Sn", "Sn", "Sn", "Sn", "Sn", "Sn", "Sn", "Sn", "Sn", "Sn", "Sn", "Sn", "Sn", "Sn", "Sn", "Sn", "Sn", "Sn", "Sn"], "positions_A": [[-8.15, -26.086, 24.339], [-6.069, -24.876, 20.454], [-8.139, -23.692, 22.368], [-8.146, -26.119, 18.868], [-6.073, -24.89, 25.876], [-10.206, -22.508, 24.356], [-8.134, -21.319, 20.461], [-10.209, -20.124, 22.369], [-10.188, -22.508, 18.87], [-8.133, -21.315, 25.891], [-12.279, -18.937, 24.344], [-10.166, -17.713, 20.47], [-12.277, -16.559, 22.386], [-12.233, -18.92, 18.885], [-10.198, -17.738, 25.893], [-6.084, -22.505, 24.321], [-4.025, -21.311, 20.422], [-6.063, -20.112, 22.356], [-6.093, -22.502, 18.843], [-4.003, -21.313, 25.873], [-8.138, -18.927, 24.339], [-6.058, -17.726, 20.438], [-8.131, -16.54, 22.371], [-8.135, -18.915, 18.872], [-6.071, -17.737, 25.88], [-10.213, -15.364, 24.34], [-8.136, -14.153, 20.435], [-10.212, -12.975, 22.348], [-10.198, -15.344, 18.86], [-8.136, -14.149, 25.878], [-1.958, -22.505, 24.333], [0.109, -21.322, 20.438], [-1.942, -20.115, 22.34], [-1.951, -22.511, 18.844], [0.1, -21.318, 25.887], [-4.015, -18.924, 24.322], [-1.95, -17.766, 20.451], [-4.003, -16.535, 22.355], [-4.009, -18.902, 18.811], [-1.948, -17.74, 25.889], [-6.075, -15.349, 24.32], [-4.023, -14.144, 20.426], [-6.061, -12.97, 22.352], [-6.075, -15.342, 18.831], [-4.008, -14.162, 25.884], [-8.15, -11.779, 24.328], [-6.076, -10.598, 20.427], [-8.145, -9.382, 22.33], [-8.141, -11.777, 18.849], [-6.089, -10.578, 25.872], [0.112, -18.936, 24.348], [2.172, -17.741, 20.464], [0.126, -16.55, 22.355], [0.118, -18.929, 18.856], [2.182, -17.747, 25.897], [-1.95, -15.353, 24.339], [0.164, -14.173, 20.484], [-1.945, -12.974, 22.375], [-1.922, -15.335, 18.852], [0.116, -14.171, 25.901], [-4.008, -11.784, 24.326], [-1.972, -10.582, 20.468], [-4.002, -9.404, 22.339], [-4.013, -11.777, 18.81], [-1.953, -10.587, 25.894], [-1.947, -8.21, 24.341], [0.124, -7.008, 20.488], [-1.953, -5.822, 22.362], [-1.942, -8.228, 18.845], [0.113, -7.011, 25.89], [-8.968, -9.741, 16.016], [-5.969, -6.481, 16.025], [-2.969, -3.284, 16.019], [-0.002, -0.087, 15.93], [-8.624, -15.62, 15.98], [-5.687, -12.355, 15.943], [-2.667, -9.108, 15.995], [0.409, -5.869, 16.051], [-5.369, -18.272, 15.899], [-2.315, -14.99, 15.981], [0.762, -11.734, 16.044], [-5.252, -15.297, 15.56], [-2.186, -12.036, 15.474], [0.77, -8.805, 15.473], [-8.682, -12.691, 15.53], [-8.912, -6.826, 15.431], [-5.915, -3.553, 15.422], [1.146, -14.637, 15.474], [-8.352, -18.57, 15.618], [-5.629, -9.415, 15.497], [-2.556, -6.18, 15.439], [0.449, -2.961, 15.427], [-7.564, -9.605, 13.192], [-4.561, -6.354, 13.192], [-1.558, -3.103, 13.192], [-10.943, -7.004, 13.192], [-7.189, -15.457, 13.192], [-4.185, -12.206, 13.192], [-1.182, -8.955, 13.192], [-10.567, -12.856, 13.192], [-3.81, -18.058, 13.192], [-0.807, -14.807, 13.192], [2.196, -11.556, 13.192], [-3.636, -15.095, 12.726], [-0.632, -11.844, 12.726], [2.371, -8.593, 12.726], [-7.014, -12.494, 12.726], [-7.39, -6.642, 12.726], [-4.386, -3.391, 12.726], [2.746, -14.445, 12.726], [-6.639, -18.346, 12.726], [-4.011, -9.243, 12.726], [-1.008, -5.992, 12.726], [-10.393, -9.893, 12.726], [-6.118, -9.456, 10.334], [-3.115, -6.205, 10.334], [-0.112, -2.954, 10.334], [-9.497, -6.856, 10.334], [-5.743, -15.308, 10.334], [-2.74, -12.057, 10.334], [0.264, -8.806, 10.334], [-9.122, -12.708, 10.334], [-2.364, -17.909, 10.334], [0.639, -14.658, 10.334], [-8.746, -18.56, 10.334], [-2.19, -14.947, 9.74], [0.813, -11.696, 9.74], [-8.572, -15.597, 9.74], [-5.569, -12.346, 9.74], [-5.944, -6.494, 9.74], [-2.941, -3.243, 9.74], [-12.326, -7.144, 9.74], [-5.193, -18.198, 9.74], [-2.565, -9.095, 9.74], [0.438, -5.844, 9.74], [-8.947, -9.745, 9.74], [-4.673, -9.308, 7.572], [-1.669, -6.057, 7.572], [-11.054, -9.958, 7.572], [-8.051, -6.707, 7.572], [-4.297, -15.16, 7.572], [-1.294, -11.909, 7.572], [1.709, -8.658, 7.572], [-7.676, -12.559, 7.572], [-5.048, -3.456, 7.572], [2.085, -14.51, 7.572], [-7.3, -18.411, 7.572], [-0.744, -14.798, 7.0], [2.259, -11.547, 7.0], [-7.126, -15.449, 7.0], [-4.123, -12.198, 7.0], [-4.498, -6.345, 7.0], [-1.495, -3.094, 7.0], [-10.88, -6.996, 7.0], [-3.748, -18.05, 7.0], [-1.12, -8.946, 7.0], [-10.505, -12.848, 7.0], [-7.502, -9.597, 7.0]]}, "structure_after_dft": {"cell_A": [[-12.388, -7.152, 0.0], [4.129, -14.305, 0.0], [0.0, 0.0, 32.901]], "symbols": ["Bi", "Bi", "Se", "Se", "Se", "Bi", "Bi", "Se", "Se", "Se", "Bi", "Bi", "Se", "Se", "Se", "Bi", "Bi", "Se", "Se", "Se", "Bi", "Bi", "Se", "Se", "Se", "Bi", "Bi", "Se", "Se", "Se", "Bi", "Bi", "Se", "Se", "Se", "Bi", "Bi", "Se", "Se", "Se", "Bi", "Bi", "Se", "Se", "Se", "Bi", "Bi", "Se", "Se", "Se", "Bi", "Bi", "Se", "Se", "Se", "Bi", "Bi", "Se", "Se", "Se", "Bi", "Bi", "Se", "Se", "Se", "Bi", "Bi", "Se", "Se", "Se", "Sn", "Sn", "Sn", "Sn", "Sn", "Sn", "Sn", "Sn", "Sn", "Sn", "Sn", "Sn", "Sn", "Sn", "Sn", "Sn", "Sn", "Sn", "Sn", "Sn", "Sn", "Sn", "Sn", "Sn", "Sn", "Sn", "Sn", "Sn", "Sn", "Sn", "Sn", "Sn", "Sn", "Sn", "Sn", "Sn", "Sn", "Sn", "Sn", "Sn", "Sn", "Sn", "Sn", "Sn", "Sn", "Sn", "Sn", "Sn", "Sn", "Sn", "Sn", "Sn", "Sn", "Sn", "Sn", "Sn", "Sn", "Sn", "Sn", "Sn", "Sn", "Sn", "Sn", "Sn", "Sn", "Sn", "Sn", "Sn", "Sn", "Sn", "Sn", "Sn", "Sn", "Sn", "Sn", "Sn", "Sn", "Sn", "Sn", "Sn", "Sn", "Sn", "Sn", "Sn", "Sn", "Sn", "Sn", "Sn"], "positions_A": [[-8.146, -26.086, 24.34], [-6.076, -24.879, 20.466], [-8.145, -23.693, 22.397], [-8.151, -26.114, 18.892], [-6.071, -24.89, 25.88], [-10.206, -22.511, 24.352], [-8.139, -21.313, 20.474], [-10.207, -20.126, 22.399], [-10.193, -22.511, 18.891], [-8.129, -21.315, 25.892], [-12.274, -18.937, 24.345], [-10.184, -17.723, 20.484], [-12.282, -16.559, 22.399], [-12.252, -18.936, 18.902], [-10.2, -17.738, 25.891], [-6.076, -22.499, 24.331], [-4.019, -21.31, 20.434], [-6.068, -20.112, 22.379], [-6.092, -22.505, 18.857], [-4.008, -21.31, 25.881], [-8.135, -18.927, 24.34], [-6.064, -17.723, 20.448], [-8.131, -16.543, 22.385], [-8.146, -18.921, 18.893], [-6.066, -17.734, 25.882], [-10.21, -15.36, 24.336], [-8.14, -14.152, 20.457], [-10.213, -12.974, 22.376], [-10.2, -15.354, 18.878], [-8.135, -14.156, 25.877], [-1.946, -22.504, 24.338], [0.112, -21.315, 20.452], [-1.939, -20.124, 22.367], [-1.949, -22.49, 18.86], [0.11, -21.323, 25.896], [-4.007, -18.922, 24.328], [-1.946, -17.765, 20.448], [-4.002, -16.541, 22.37], [-4.017, -18.907, 18.823], [-1.95, -17.739, 25.893], [-6.066, -15.346, 24.33], [-4.02, -14.145, 20.435], [-6.065, -12.968, 22.369], [-6.086, -15.343, 18.851], [-4.011, -14.159, 25.89], [-8.143, -11.775, 24.329], [-6.08, -10.588, 20.443], [-8.142, -9.385, 22.358], [-8.152, -11.766, 18.87], [-6.082, -10.584, 25.881], [0.118, -18.936, 24.349], [2.173, -17.736, 20.481], [0.119, -16.554, 22.397], [0.129, -18.927, 18.864], [2.186, -17.749, 25.901], [-1.944, -15.355, 24.342], [0.143, -14.178, 20.495], [-1.948, -12.977, 22.391], [-1.928, -15.343, 18.863], [0.116, -14.166, 25.9], [-4.007, -11.778, 24.335], [-1.974, -10.587, 20.467], [-4.012, -9.399, 22.374], [-4.028, -11.782, 18.821], [-1.95, -10.59, 25.896], [-1.95, -8.208, 24.342], [0.116, -7.02, 20.49], [-1.953, -5.823, 22.396], [-1.946, -8.236, 18.855], [0.116, -7.015, 25.889], [-8.894, -9.706, 15.996], [-5.937, -6.452, 15.948], [-2.927, -3.255, 15.947], [0.027, -0.056, 15.89], [-8.611, -15.608, 15.943], [-5.727, -12.357, 15.875], [-2.682, -9.096, 15.908], [0.481, -5.84, 16.001], [-5.371, -18.243, 15.844], [-2.323, -14.957, 15.897], [0.826, -11.71, 15.98], [-5.221, -15.281, 15.494], [-2.108, -12.004, 15.429], [0.821, -8.78, 15.429], [-8.677, -12.675, 15.496], [-8.875, -6.795, 15.409], [-5.859, -3.518, 15.402], [1.213, -14.617, 15.425], [-8.302, -18.557, 15.536], [-5.618, -9.409, 15.474], [-2.496, -6.165, 15.417], [0.514, -2.935, 15.403], [-7.564, -9.605, 13.167], [-4.561, -6.354, 13.167], [-1.558, -3.103, 13.167], [-10.943, -7.004, 13.167], [-7.189, -15.457, 13.167], [-4.185, -12.206, 13.167], [-1.182, -8.955, 13.167], [-10.567, -12.856, 13.167], [-3.81, -18.058, 13.167], [-0.807, -14.807, 13.167], [2.196, -11.556, 13.167], [-3.636, -15.095, 12.71], [-0.632, -11.844, 12.71], [2.371, -8.593, 12.71], [-7.014, -12.494, 12.71], [-7.39, -6.642, 12.71], [-4.386, -3.391, 12.71], [2.746, -14.445, 12.71], [-6.639, -18.346, 12.71], [-4.011, -9.243, 12.71], [-1.008, -5.992, 12.71], [-10.393, -9.893, 12.71], [-6.118, -9.456, 10.338], [-3.115, -6.205, 10.338], [-0.112, -2.954, 10.338], [-9.497, -6.856, 10.338], [-5.743, -15.308, 10.338], [-2.74, -12.057, 10.338], [0.264, -8.806, 10.338], [-9.122, -12.708, 10.338], [-2.364, -17.909, 10.338], [0.639, -14.658, 10.338], [-8.746, -18.56, 10.338], [-2.19, -14.947, 9.747], [0.813, -11.696, 9.747], [-8.572, -15.597, 9.747], [-5.569, -12.346, 9.747], [-5.944, -6.494, 9.747], [-2.941, -3.243, 9.747], [-12.326, -7.144, 9.747], [-5.193, -18.198, 9.747], [-2.565, -9.095, 9.747], [0.438, -5.844, 9.747], [-8.947, -9.745, 9.747], [-4.673, -9.308, 7.576], [-1.669, -6.057, 7.576], [-11.054, -9.958, 7.576], [-8.051, -6.707, 7.576], [-4.297, -15.16, 7.576], [-1.294, -11.909, 7.576], [1.709, -8.658, 7.576], [-7.676, -12.559, 7.576], [-5.048, -3.456, 7.576], [2.085, -14.51, 7.576], [-7.3, -18.411, 7.576], [-0.744, -14.798, 7.048], [2.259, -11.547, 7.048], [-7.126, -15.449, 7.048], [-4.123, -12.198, 7.048], [-4.498, -6.345, 7.048], [-1.495, -3.094, 7.048], [-10.88, -6.996, 7.048], [-3.748, -18.05, 7.048], [-1.12, -8.946, 7.048], [-10.505, -12.848, 7.048], [-7.502, -9.597, 7.048]]}}, {"contact_thickness": "10 planes", "contact_strains": [0.0092, -0.0436], "area_A2": 206.75, "weight": 0.5, "values": {"electron_barrier_eV": -0.905, "hole_barrier_eV": 1.677, "work_function_of_slab_underside_eV": 4.263, "vacuum_level_change_on_adding_sheet_eV": 0.38, "rigid_work_of_separation_J_per_m2": 0.419, "spacing_between_outer_planes_A": 2.854}, "largest_force_eV_per_A": 0.032, "structure_from_learned_potential": {"cell_A": [[-12.388, -7.152, 0.0], [4.129, -14.305, 0.0], [0.0, 0.0, 35.763]], "symbols": ["Bi", "Bi", "Se", "Se", "Se", "Bi", "Bi", "Se", "Se", "Se", "Bi", "Bi", "Se", "Se", "Se", "Bi", "Bi", "Se", "Se", "Se", "Bi", "Bi", "Se", "Se", "Se", "Bi", "Bi", "Se", "Se", "Se", "Bi", "Bi", "Se", "Se", "Se", "Bi", "Bi", "Se", "Se", "Se", "Bi", "Bi", "Se", "Se", "Se", "Bi", "Bi", "Se", "Se", "Se", "Bi", "Bi", "Se", "Se", "Se", "Bi", "Bi", "Se", "Se", "Se", "Bi", "Bi", "Se", "Se", "Se", "Bi", "Bi", "Se", "Se", "Se", "Sn", "Sn", "Sn", "Sn", "Sn", "Sn", "Sn", "Sn", "Sn", "Sn", "Sn", "Sn", "Sn", "Sn", "Sn", "Sn", "Sn", "Sn", "Sn", "Sn", "Sn", "Sn", "Sn", "Sn", "Sn", "Sn", "Sn", "Sn", "Sn", "Sn", "Sn", "Sn", "Sn", "Sn", "Sn", "Sn", "Sn", "Sn", "Sn", "Sn", "Sn", "Sn", "Sn", "Sn", "Sn", "Sn", "Sn", "Sn", "Sn", "Sn", "Sn", "Sn", "Sn", "Sn", "Sn", "Sn", "Sn", "Sn", "Sn", "Sn", "Sn", "Sn", "Sn", "Sn", "Sn", "Sn", "Sn", "Sn", "Sn", "Sn", "Sn", "Sn", "Sn", "Sn", "Sn", "Sn", "Sn", "Sn", "Sn", "Sn", "Sn", "Sn", "Sn", "Sn", "Sn", "Sn", "Sn", "Sn", "Sn", "Sn", "Sn", "Sn", "Sn", "Sn", "Sn", "Sn", "Sn", "Sn", "Sn", "Sn", "Sn", "Sn", "Sn", "Sn", "Sn", "Sn", "Sn", "Sn", "Sn", "Sn"], "positions_A": [[-8.162, -26.076, 27.197], [-6.081, -24.866, 23.314], [-8.148, -23.681, 25.227], [-8.162, -26.11, 21.732], [-6.084, -24.878, 28.733], [-10.216, -22.498, 27.218], [-8.147, -21.31, 23.325], [-10.22, -20.115, 25.228], [-10.194, -22.492, 21.727], [-8.143, -21.305, 28.75], [-12.29, -18.928, 27.206], [-10.176, -17.701, 23.329], [-12.29, -16.55, 25.244], [-12.246, -18.906, 21.75], [-10.206, -17.727, 28.752], [-6.094, -22.491, 27.177], [-4.041, -21.301, 23.271], [-6.071, -20.098, 25.214], [-6.107, -22.496, 21.689], [-4.013, -21.3, 28.729], [-8.146, -18.914, 27.197], [-6.066, -17.713, 23.296], [-8.139, -16.531, 25.231], [-8.143, -18.905, 21.733], [-6.08, -17.722, 28.736], [-10.224, -15.355, 27.199], [-8.146, -14.148, 23.293], [-10.226, -12.967, 25.202], [-10.2, -15.339, 21.708], [-8.148, -14.134, 28.731], [-1.972, -22.493, 27.188], [0.092, -21.303, 23.294], [-1.955, -20.101, 25.19], [-1.965, -22.49, 21.691], [0.086, -21.309, 28.743], [-4.026, -18.911, 27.176], [-1.963, -17.754, 23.304], [-4.011, -16.521, 25.213], [-4.027, -18.887, 21.65], [-1.957, -17.729, 28.747], [-6.084, -15.334, 27.175], [-4.039, -14.128, 23.287], [-6.072, -12.954, 25.204], [-6.084, -15.33, 21.68], [-4.018, -14.147, 28.742], [-8.163, -11.764, 27.183], [-6.093, -10.586, 23.271], [-8.157, -9.368, 25.18], [-8.159, -11.772, 21.7], [-6.103, -10.565, 28.726], [0.099, -18.927, 27.206], [2.156, -17.724, 23.33], [0.111, -16.539, 25.209], [0.111, -18.908, 21.706], [2.17, -17.739, 28.756], [-1.96, -15.342, 27.199], [0.156, -14.157, 23.346], [-1.954, -12.962, 25.237], [-1.936, -15.318, 21.714], [0.106, -14.161, 28.763], [-4.019, -11.772, 27.18], [-1.989, -10.57, 23.336], [-4.019, -9.391, 25.189], [-4.029, -11.768, 21.654], [-1.965, -10.576, 28.751], [-1.96, -8.199, 27.197], [0.116, -6.998, 23.351], [-1.961, -5.812, 25.216], [-1.957, -8.222, 21.706], [0.099, -7.002, 28.747], [-8.82, -9.709, 18.999], [-5.864, -6.458, 18.94], [-2.87, -3.283, 18.933], [0.086, -0.102, 18.834], [-8.551, -15.598, 18.908], [-5.628, -12.345, 18.835], [-2.597, -9.102, 18.903], [0.519, -5.857, 18.984], [-5.345, -18.29, 18.782], [-2.281, -14.996, 18.869], [0.852, -11.738, 18.957], [-5.223, -15.306, 18.429], [-2.112, -12.04, 18.303], [0.824, -8.809, 18.305], [-8.654, -12.672, 18.384], [-8.828, -6.822, 18.257], [-5.826, -3.538, 18.246], [1.222, -14.64, 18.292], [-8.348, -18.571, 18.528], [-5.585, -9.401, 18.347], [-2.484, -6.18, 18.278], [0.551, -2.968, 18.258], [-7.564, -9.605, 16.069], [-4.561, -6.354, 16.069], [-1.558, -3.103, 16.069], [-10.943, -7.004, 16.069], [-7.189, -15.457, 16.069], [-4.185, -12.206, 16.069], [-1.182, -8.955, 16.069], [-10.567, -12.856, 16.069], [-3.81, -18.058, 16.069], [-0.807, -14.807, 16.069], [2.196, -11.556, 16.069], [-3.636, -15.095, 15.552], [-0.632, -11.844, 15.552], [2.371, -8.593, 15.552], [-7.014, -12.494, 15.552], [-7.39, -6.642, 15.552], [-4.386, -3.391, 15.552], [2.746, -14.445, 15.552], [-6.639, -18.346, 15.552], [-4.011, -9.243, 15.552], [-1.008, -5.992, 15.552], [-10.393, -9.893, 15.552], [-6.118, -9.456, 13.315], [-3.115, -6.205, 13.315], [-0.112, -2.954, 13.315], [-9.497, -6.856, 13.315], [-5.743, -15.308, 13.315], [-2.74, -12.057, 13.315], [0.264, -8.806, 13.315], [-9.122, -12.708, 13.315], [-2.364, -17.909, 13.315], [0.639, -14.658, 13.315], [-8.746, -18.56, 13.315], [-2.19, -14.947, 12.598], [0.813, -11.696, 12.598], [-8.572, -15.597, 12.598], [-5.569, -12.346, 12.598], [-5.944, -6.494, 12.598], [-2.941, -3.243, 12.598], [-12.326, -7.144, 12.598], [-5.193, -18.198, 12.598], [-2.565, -9.095, 12.598], [0.438, -5.844, 12.598], [-8.947, -9.745, 12.598], [-4.673, -9.308, 10.357], [-1.669, -6.057, 10.357], [-11.054, -9.958, 10.357], [-8.051, -6.707, 10.357], [-4.297, -15.16, 10.357], [-1.294, -11.909, 10.357], [1.709, -8.658, 10.357], [-7.676, -12.559, 10.357], [-5.048, -3.456, 10.357], [2.085, -14.51, 10.357], [-7.3, -18.411, 10.357], [-0.744, -14.798, 9.754], [2.259, -11.547, 9.754], [-7.126, -15.449, 9.754], [-4.123, -12.198, 9.754], [-4.498, -6.345, 9.754], [-1.495, -3.094, 9.754], [-10.88, -6.996, 9.754], [-3.748, -18.05, 9.754], [-1.12, -8.946, 9.754], [-10.505, -12.848, 9.754], [-7.502, -9.597, 9.754], [-3.227, -9.16, 7.611], [-0.224, -5.908, 7.611], [-9.609, -9.81, 7.611], [-6.606, -6.559, 7.611], [-2.851, -15.012, 7.611], [0.152, -11.76, 7.611], [-9.233, -15.662, 7.611], [-6.23, -12.411, 7.611], [-3.602, -3.308, 7.611], [3.53, -14.361, 7.611], [-5.855, -18.263, 7.611], [0.701, -14.65, 7.0], [-8.684, -18.551, 7.0], [-5.68, -15.3, 7.0], [-2.677, -12.049, 7.0], [-3.053, -6.197, 7.0], [-0.049, -2.946, 7.0], [-9.434, -6.847, 7.0], [-2.302, -17.901, 7.0], [0.326, -8.798, 7.0], [-9.059, -12.699, 7.0], [-6.056, -9.448, 7.0]]}, "structure_after_dft": {"cell_A": [[-12.388, -7.152, 0.0], [4.129, -14.305, 0.0], [0.0, 0.0, 35.763]], "symbols": ["Bi", "Bi", "Se", "Se", "Se", "Bi", "Bi", "Se", "Se", "Se", "Bi", "Bi", "Se", "Se", "Se", "Bi", "Bi", "Se", "Se", "Se", "Bi", "Bi", "Se", "Se", "Se", "Bi", "Bi", "Se", "Se", "Se", "Bi", "Bi", "Se", "Se", "Se", "Bi", "Bi", "Se", "Se", "Se", "Bi", "Bi", "Se", "Se", "Se", "Bi", "Bi", "Se", "Se", "Se", "Bi", "Bi", "Se", "Se", "Se", "Bi", "Bi", "Se", "Se", "Se", "Bi", "Bi", "Se", "Se", "Se", "Bi", "Bi", "Se", "Se", "Se", "Sn", "Sn", "Sn", "Sn", "Sn", "Sn", "Sn", "Sn", "Sn", "Sn", "Sn", "Sn", "Sn", "Sn", "Sn", "Sn", "Sn", "Sn", "Sn", "Sn", "Sn", "Sn", "Sn", "Sn", "Sn", "Sn", "Sn", "Sn", "Sn", "Sn", "Sn", "Sn", "Sn", "Sn", "Sn", "Sn", "Sn", "Sn", "Sn", "Sn", "Sn", "Sn", "Sn", "Sn", "Sn", "Sn", "Sn", "Sn", "Sn", "Sn", "Sn", "Sn", "Sn", "Sn", "Sn", "Sn", "Sn", "Sn", "Sn", "Sn", "Sn", "Sn", "Sn", "Sn", "Sn", "Sn", "Sn", "Sn", "Sn", "Sn", "Sn", "Sn", "Sn", "Sn", "Sn", "Sn", "Sn", "Sn", "Sn", "Sn", "Sn", "Sn", "Sn", "Sn", "Sn", "Sn", "Sn", "Sn", "Sn", "Sn", "Sn", "Sn", "Sn", "Sn", "Sn", "Sn", "Sn", "Sn", "Sn", "Sn", "Sn", "Sn", "Sn", "Sn", "Sn", "Sn", "Sn", "Sn", "Sn", "Sn"], "positions_A": [[-8.156, -26.074, 27.167], [-6.085, -24.867, 23.306], [-8.149, -23.68, 25.22], [-8.175, -26.093, 21.726], [-6.082, -24.88, 28.709], [-10.218, -22.496, 27.183], [-8.146, -21.301, 23.311], [-10.22, -20.115, 25.224], [-10.211, -22.481, 21.73], [-8.144, -21.309, 28.723], [-12.286, -18.925, 27.175], [-10.189, -17.7, 23.331], [-12.3, -16.547, 25.218], [-12.276, -18.917, 21.758], [-10.205, -17.724, 28.721], [-6.087, -22.488, 27.164], [-4.034, -21.305, 23.262], [-6.067, -20.104, 25.21], [-6.105, -22.503, 21.674], [-4.021, -21.296, 28.716], [-8.142, -18.914, 27.176], [-6.056, -17.717, 23.287], [-8.139, -16.542, 25.218], [-8.147, -18.899, 21.737], [-6.077, -17.727, 28.716], [-10.219, -15.349, 27.166], [-8.145, -14.145, 23.301], [-10.223, -12.972, 25.191], [-10.202, -15.344, 21.706], [-8.151, -14.144, 28.707], [-1.966, -22.492, 27.171], [0.094, -21.309, 23.288], [-1.955, -20.106, 25.185], [-1.954, -22.494, 21.694], [0.098, -21.307, 28.722], [-4.019, -18.911, 27.162], [-1.966, -17.757, 23.267], [-4.006, -16.526, 25.214], [-4.028, -18.905, 21.637], [-1.954, -17.728, 28.726], [-6.072, -15.333, 27.164], [-4.025, -14.139, 23.27], [-6.07, -12.965, 25.205], [-6.078, -15.336, 21.685], [-4.025, -14.144, 28.727], [-8.156, -11.765, 27.162], [-6.093, -10.589, 23.279], [-8.152, -9.373, 25.186], [-8.158, -11.768, 21.708], [-6.105, -10.566, 28.711], [0.102, -18.925, 27.177], [2.153, -17.718, 23.321], [0.094, -16.536, 25.221], [0.116, -18.918, 21.699], [2.175, -17.74, 28.724], [-1.957, -15.341, 27.176], [0.13, -14.168, 23.339], [-1.964, -12.955, 25.237], [-1.938, -15.33, 21.678], [0.113, -14.152, 28.733], [-4.017, -11.765, 27.17], [-2.009, -10.573, 23.303], [-4.028, -9.38, 25.213], [-4.048, -11.78, 21.645], [-1.96, -10.572, 28.727], [-1.961, -8.195, 27.17], [0.096, -7.008, 23.315], [-1.959, -5.806, 25.216], [-1.97, -8.229, 21.672], [0.108, -7.001, 28.716], [-8.829, -9.712, 18.996], [-5.852, -6.414, 18.911], [-2.802, -3.243, 18.916], [0.142, -0.103, 18.816], [-8.549, -15.607, 18.891], [-5.759, -12.358, 18.713], [-2.748, -9.113, 18.761], [0.522, -5.897, 18.955], [-5.471, -18.31, 18.64], [-2.409, -14.988, 18.737], [0.862, -11.743, 18.934], [-5.327, -15.32, 18.45], [-2.072, -12.018, 18.249], [0.89, -8.815, 18.218], [-8.742, -12.683, 18.4], [-8.821, -6.824, 18.239], [-5.769, -3.503, 18.2], [1.302, -14.629, 18.205], [-8.441, -18.594, 18.532], [-5.706, -9.393, 18.393], [-2.48, -6.158, 18.258], [0.546, -2.983, 18.245], [-7.564, -9.605, 16.079], [-4.561, -6.354, 16.079], [-1.558, -3.103, 16.079], [-10.943, -7.004, 16.079], [-7.189, -15.457, 16.079], [-4.185, -12.206, 16.079], [-1.182, -8.955, 16.079], [-10.567, -12.856, 16.079], [-3.81, -18.058, 16.079], [-0.807, -14.807, 16.079], [2.196, -11.556, 16.079], [-3.636, -15.095, 15.492], [-0.632, -11.844, 15.492], [2.371, -8.593, 15.492], [-7.014, -12.494, 15.492], [-7.39, -6.642, 15.492], [-4.386, -3.391, 15.492], [2.746, -14.445, 15.492], [-6.639, -18.346, 15.492], [-4.011, -9.243, 15.492], [-1.008, -5.992, 15.492], [-10.393, -9.893, 15.492], [-6.118, -9.456, 13.276], [-3.115, -6.205, 13.276], [-0.112, -2.954, 13.276], [-9.497, -6.856, 13.276], [-5.743, -15.308, 13.276], [-2.74, -12.057, 13.276], [0.264, -8.806, 13.276], [-9.122, -12.708, 13.276], [-2.364, -17.909, 13.276], [0.639, -14.658, 13.276], [-8.746, -18.56, 13.276], [-2.19, -14.947, 12.648], [0.813, -11.696, 12.648], [-8.572, -15.597, 12.648], [-5.569, -12.346, 12.648], [-5.944, -6.494, 12.648], [-2.941, -3.243, 12.648], [-12.326, -7.144, 12.648], [-5.193, -18.198, 12.648], [-2.565, -9.095, 12.648], [0.438, -5.844, 12.648], [-8.947, -9.745, 12.648], [-4.673, -9.308, 10.432], [-1.669, -6.057, 10.432], [-11.054, -9.958, 10.432], [-8.051, -6.707, 10.432], [-4.297, -15.16, 10.432], [-1.294, -11.909, 10.432], [1.709, -8.658, 10.432], [-7.676, -12.559, 10.432], [-5.048, -3.456, 10.432], [2.085, -14.51, 10.432], [-7.3, -18.411, 10.432], [-0.744, -14.798, 9.767], [2.259, -11.547, 9.767], [-7.126, -15.449, 9.767], [-4.123, -12.198, 9.767], [-4.498, -6.345, 9.767], [-1.495, -3.094, 9.767], [-10.88, -6.996, 9.767], [-3.748, -18.05, 9.767], [-1.12, -8.946, 9.767], [-10.505, -12.848, 9.767], [-7.502, -9.597, 9.767], [-3.227, -9.16, 7.656], [-0.224, -5.908, 7.656], [-9.609, -9.81, 7.656], [-6.606, -6.559, 7.656], [-2.851, -15.012, 7.656], [0.152, -11.76, 7.656], [-9.233, -15.662, 7.656], [-6.23, -12.411, 7.656], [-3.602, -3.308, 7.656], [3.53, -14.361, 7.656], [-5.855, -18.263, 7.656], [0.701, -14.65, 7.069], [-8.684, -18.551, 7.069], [-5.68, -15.3, 7.069], [-2.677, -12.049, 7.069], [-3.053, -6.197, 7.069], [-0.049, -2.946, 7.069], [-9.434, -6.847, 7.069], [-2.302, -17.901, 7.069], [0.326, -8.798, 7.069], [-9.059, -12.699, 7.069], [-6.056, -9.448, 7.069]]}}], "notes_on_the_results": {"notes": ["in the slab's own method the sheet's conduction edge lies at −0.38 eV from the Fermi level, so with 0.1 eV of smearing electrons enter that band and hold the Fermi level there; the electron barrier uses HSE06's edge with its spin–orbit shift, which lies at −0.51 eV from that one", "a negative electron barrier means that there is none, and its size is overstated, by up to 0.51 eV, since in the slab's own method, which has no spin–orbit coupling, that band begins to fill so much later"]}, "run_times": ["starting structure from the learned potential PET-MAD, 2 runs (158 to 180 atoms): 55 to 80 s each on 16 vCPUs (AMD EPYC).", "r²SCAN+rVV10 relaxation in our DFT code, 2 runs (158 to 180 atoms): 1,684 to 3,955 s each on 60 vCPUs (AMD EPYC, Intel Xeon).", "r²SCAN+rVV10 single point in our DFT code, 2 runs (158 to 180 atoms): 356 to 518 s each on 60 vCPUs (AMD EPYC).", "r²SCAN+rVV10 single points on the whole and its two parts in our DFT code, 2 runs (158 to 180 atoms): 931 to 953 s each on 60 vCPUs (AMD EPYC, Intel Xeon).", "HSE06 run on the free sheet of Bi₂Se₃ for its spin–orbit shifts, without the coupling, started from r²SCAN, in our DFT code (5 atoms): 58 s on 16 vCPUs (Intel Xeon).", "HSE06 run on the free sheet of Bi₂Se₃ for its spin–orbit shifts, with the coupling, started from r²SCAN, in our DFT code (5 atoms): 725 s on 16 vCPUs (Intel Xeon)."]}